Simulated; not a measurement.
{"formula": "Ca2PdGa3", "space_group": "Cm", "property": "orbital make-up of the electronic states", "method": {"name": "r²SCAN, with Löwdin's projections of the states", "program": "our DFT code", "known_error": "In our tests on 61 crystals, our DFT code and VASP agreed within 0.05 eV on a centre and 1 point on a share nine times in ten, but another choice of orbitals often changes a share by 10 to 60% of itself, and typically moves a centre by 0.1 eV, or by 0.3 for an early metal's d and 0.7 for a metal's p."}, "notes": ["Our DFT code projects the states on free atoms' orbitals, made orthogonal by Löwdin's method, and our own script averages over energy, so counts and shares are approximate.", "A shell's centre is the mean energy of the middle 80% of its filled states, over all its element's atoms, and its marks are the means around their 10% and 90% points. Its count includes its share of the bonds, so a formally empty shell has one too.", "Energies are from the Fermi level, and states are counted down to −12 eV, or −17 for Ga 4s and Ga 4p. A shell may have gaps between its marks, so its centre is a mean and needn't be a level. Weight in a distant band can pull a mark far out, and the centre too.", "Densities of states are of both spins, and are converged to about 5%, except beside narrow peaks and in dips. Those at the Fermi level are averaged over about 0.1 eV, so beside a steep edge they take in its tail.", "The rest of the states lies in shells that aren't named, such as most elements' outer s, or in no orbital, as between the atoms. Most metals' empty p shells aren't projected on, so their neighbours' counts and shares take in part of that weight.", "The empty d shell of Ca is projected on for the shares, and not for the counts.", "The d shell of Ca is wide enough to take in part of the neighbours' states, so its weight at the Fermi level can be too high."], "values": {"filled_shells": {"Pd 4d": {"electrons_per_atom": 9.4, "centre_eV": -3.18, "lower_mark_eV": -4.0, "upper_mark_eV": -2.1}, "Ga 4s": {"electrons_per_atom": 1.3, "centre_eV": -6.33, "lower_mark_eV": -8.8, "upper_mark_eV": -2.0}, "Ga 4p": {"electrons_per_atom": 2.5, "centre_eV": -2.53, "lower_mark_eV": -6.5, "upper_mark_eV": -0.5}}, "states_at_the_fermi_level_per_eV_per_atom": 0.32, "mean_states_per_eV_per_atom_in_ranges_from_the_fermi_level": {"−1.5 to 0 eV": 0.46, "−0.3 to 0 eV": 0.34, "0 to 0.3 eV": 0.35, "0 to 1.5 eV": 0.4}, "shares_at_the_fermi_level_percent": {"Ga 4p": 49, "Ca 3d": 29, "Pd 4d": 8, "Ga 4s": 6, "the rest": 9}, "states_at_the_fermi_level_per_eV_per_atom_of_its_element": {"Ca 3d": 0.27, "Pd 4d": 0.15, "Ga 4s": 0.036, "Ga 4p": 0.31}}, "structure": {"cell": {"a": 10.496, "b": 4.382, "c": 7.226, "beta": 131.72}, "sites": [["Ca", "2a", 0, 0, 0], ["Ca", "2a", 0.1028, 0, 0.6024], ["Pd", "2a", 0.3905, 0, 0.5858], ["Ga", "2a", 0.3851, 0, 0.2047], ["Ga", "2a", 0.7062, 0, 0.0125], ["Ga", "2a", 0.7217, 0, 0.4071]], "relaxed_in": "r²SCAN", "starting_structure": "a calculated one from the Alexandria database"}, "ground_state": {"method": "r²SCAN", "program": "our DFT code", "energy_above_hull_meV_per_atom": 0, "magnetic_order": "none"}, "notes_on_the_results": {"notes": ["Within 1.5 eV of the Fermi level the density of states, per eV and atom and averaged over about 0.1 eV, is highest (0.60) at the upper end of that range. Within 1.5 eV of the Fermi level it is lowest (0.27) at +1.05 eV."]}, "run_times": {"this_property": ["Our DFT code, r²SCAN single point with density of states, 2 runs (6 atoms, 9×9×9 k-mesh, 17×17×17 k-mesh for the density of states): 72 to 78 s each on 16 vCPUs (AMD EPYC).", "Of these, the runs added for the analysis of the shells (methods run: r²SCAN) used 19 vCPU-minutes.", "Of these, the runs added for the analysis of the Fermi level (methods run: r²SCAN) used 21 vCPU-minutes.", "A calculation may also rest on runs that weren't added for it."]}}